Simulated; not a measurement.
{"formula": "Rb3PaGe2Te6", "space_group": "C2/m", "property": "orbital make-up of the electronic states", "method": {"name": "r²SCAN+rVV10, with Löwdin's projections of the states", "program": "our DFT code", "known_error": "In our tests on 61 crystals, our DFT code and VASP agreed within 0.05 eV on a centre and 1 point on a share nine times in ten, but another choice of orbitals often changes a share by 10 to 60% of itself, and typically moves a centre by 0.1 eV, or by 0.3 for an early metal's d and 0.7 for a metal's p."}, "notes": ["Our DFT code projects the states on free atoms' orbitals, made orthogonal by Löwdin's method, and our own script averages over energy, so counts and shares are approximate.", "A shell's centre is the mean energy of the middle 80% of its filled states, over all its element's atoms, and its marks are the means around their 10% and 90% points. Its count includes its share of the bonds, so a formally empty shell has one too.", "Energies are from the valence-band top, and states are counted down to −12 eV, or −17 for Rb 4p, Pa 6d, Ge 4s, Ge 4p, Te 5s and Te 5p. A shell may have gaps between its marks, so its centre is a mean and needn't be a level. Weight in a distant band can pull a mark far out, and the centre too.", "In reality the 5f states of Pa are much changed by spin–orbit coupling and by correlation, which are left out, so their figures are only a rough guide.", "The shares of the highest filled and the lowest empty state are means over any states that are degenerate with them. Those within 0.3 eV can differ, since a flatter band nearby can outweigh that state.", "The rest of the states lies in shells that aren't named, such as most elements' outer s, or in no orbital, as between the atoms. Most metals' empty p shells aren't projected on, so their neighbours' counts and shares take in part of that weight.", "The d shell of Pa is wide enough to take in part of the neighbours' states, so its weight in the filled states can be too high.", "These states are calculated without spin–orbit coupling, which would split Rb 4p and Te 5p.", "The remaining notes are on the crystal's structure and ground state.", "Few compounds of Pa have been made, so a missing competing phase is likelier than usual.", "Without spin–orbit coupling, a narrow gap in r²SCAN+rVV10 of a compound of Sb, Te, Hg or Tl can be too wide as well as too narrow.", "With spin–orbit coupling a gap in r²SCAN+rVV10 is usually too narrow, so it needn't be nearer the real one than the gap without."], "values": {"filled_shells": {"Rb 4p": {"electrons_per_atom": 6.0, "centre_eV": -11.35, "lower_mark_eV": -11.6, "upper_mark_eV": -10.9}, "Pa 6d": {"electrons_per_atom": 2.9, "centre_eV": null, "lower_mark_eV": null, "upper_mark_eV": -0.7}, "Pa 5f": {"electrons_per_atom": 1.6, "centre_eV": -0.83, "lower_mark_eV": -2.2, "upper_mark_eV": -0.2}, "Ge 4s": {"electrons_per_atom": 1.9, "centre_eV": -6.56, "lower_mark_eV": -10.2, "upper_mark_eV": -0.5}, "Ge 4p": {"electrons_per_atom": 2.0, "centre_eV": null, "lower_mark_eV": null, "upper_mark_eV": -1.5}, "Te 5s": {"electrons_per_atom": 1.7, "centre_eV": -10.24, "lower_mark_eV": -11.3, "upper_mark_eV": -8.2}, "Te 5p": {"electrons_per_atom": 4.5, "centre_eV": -1.65, "lower_mark_eV": -3.6, "upper_mark_eV": -0.5}}, "shares_within_0.3_eV_of_the_valence_band_top_percent": {"Te 5p": 61, "Ge 4s": 17, "Pa 5f": 16, "Pa 6d": 3, "Ge 4p": 1, "the rest": 2}, "shares_within_0.3_eV_of_the_conduction_band_bottom_percent": {"Pa 5f": 92, "Te 5p": 3, "Ge 4p": 2, "the rest": 1}, "shares_of_the_highest_filled_state_percent": {"Te 5p": 62, "Ge 4s": 19, "Pa 5f": 15, "the rest": 3}, "shares_of_the_lowest_empty_state_percent": {"Pa 5f": 97, "Ge 4p": 1, "the rest": 1}}, "structure": {"cell": {"a": 7.719, "b": 13.364, "c": 8.687, "beta": 107.19}, "sites": [["Rb", "2a", 0, 0, 0], ["Rb", "4g", 0, 0.3311, 0], ["Pa", "2d", 0, 0.5, 0.5], ["Ge", "4h", 0, 0.1662, 0.5], ["Te", "4i", 0.2328, 0, 0.6925], ["Te", "8j", 0.2295, 0.3342, 0.6916]], "relaxed_in": "r²SCAN+rVV10", "starting_structure": "a calculated one from the Alexandria database"}, "ground_state": {"method": "r²SCAN+rVV10", "program": "our DFT code", "energy_above_hull_meV_per_atom": 37, "magnetic_order": "none"}, "notes_on_the_results": {"notes": ["Part of Pa 6d lies far down, among the s bands, which pull its lower mark down to −10.3 eV, and can pull its centre too, which comes out at −2.98 eV, so neither is given as a value.", "Part of Ge 4p lies far down, among the s bands, which pull its lower mark down to −9.3 eV, and can pull its centre too, which comes out at −3.23 eV, so neither is given as a value.", "The highest energy at which Rb 4p holds most of the states is −11.04 eV, with no empty range between that and the next filled states."]}, "run_times": {"this_property": ["Our DFT code, r²SCAN+rVV10 single point with density of states (12 atoms, 48 k-points, 567-point k-mesh for the density of states): 84 s on 16 vCPUs (Intel Xeon)."]}}